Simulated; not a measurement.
{"formula": "C15H18ClNO", "space_group": "P-1", "property": "band gap", "method": {"name": "HSE06, without phonons or spin–orbit coupling, but for the values that name the coupling", "program": "dft", "known_error": "In our tests on crystals of molecules or rare-gas atoms, HSE06's gap was 2 to 4.6 eV narrower than our G₀W₀'s and 3.8 narrower than one measured band gap, though 0.3 above one edge of absorption."}, "notes": ["Coordinates of k are in the reciprocal axes of the conventional cell."], "values": {"band_gap_eV": 4.87, "gap_type": "indirect, but nearly direct", "valence_top_at": "zone-boundary point k = (0.5, 0, −0.5)", "conduction_bottom_at": "zone-boundary point k = (0.5, −0.5, 0)", "least_direct_gap_eV": 4.89, "least_direct_gap_at": "zone-boundary point k = (0.5, 0, 0)", "band_gap_with_spin_orbit_eV": 4.87}, "structure": {"cell": {"a": 5.232, "b": 9.199, "c": 13.427, "alpha": 94.31, "beta": 94.68, "gamma": 97.63}, "sites": [["C", "2i", -0.0006, 0.325, 0.0481], ["C", "2i", 0.0152, 0.7826, 0.1262], ["C", "2i", 0.039, 0.1146, 0.7896], ["C", "2i", 0.0616, 0.3123, 0.6756], ["C", "2i", 0.0827, 0.572, 0.6731], ["C", "2i", 0.0933, 0.2285, 0.9683], ["C", "2i", 0.1378, 0.4455, 0.3939], ["C", "2i", 0.1582, 0.7091, 0.3934], ["C", "2i", 0.153, 0.9746, 0.3772], ["C", "2i", 0.1876, 0.4535, 0.7111], ["C", "2i", 0.2094, 0.9752, 0.2671], ["C", "2i", 0.2567, 0.5864, 0.4266], ["C", "2i", 0.2807, 0.862, 0.4328], ["C", "2i", 0.3046, 0.1446, 1.0043], ["C", "2i", 0.4233, 0.4733, 0.7842], ["H", "2i", 0.0625, 0.7392, 0.8905], ["H", "2i", 0.1669, 0.0382, 0.816], ["H", "2i", 0.1627, 0.6224, 0.9808], ["H", "2i", 0.1685, 0.7167, 0.1435], ["H", "2i", 0.1542, 0.4108, 0.0817], ["H", "2i", 0.2096, 0.3493, 0.4211], ["H", "2i", 0.187, 0.0834, 0.4184], ["H", "2i", 0.2246, 0.0496, 0.0423], ["H", "2i", 0.2385, 0.0863, 0.243], ["H", "2i", 0.2574, 0.8786, 0.513], ["H", "2i", 0.4125, 0.1046, 0.9444], ["H", "2i", 0.3706, 0.4862, 0.8613], ["H", "2i", 0.3812, 0.923, 0.2543], ["H", "2i", 0.4273, 0.6022, 0.4798], ["H", "2i", 0.4418, 0.2136, 0.0599], ["H", "2i", 0.4439, 0.4297, 0.2287], ["H", "2i", 0.4883, 0.8756, 0.4246], ["H", "2i", 0.5212, 0.3762, 0.7771], ["O", "2i", 0.1248, 0.0724, 0.6283], ["N", "2i", 0.1736, 0.1873, 0.7085], ["Cl", "2i", 0.2388, 0.7515, 0.7049]], "relaxed_in": "r²SCAN+rVV10", "starting_structure": "a measured one from the Crystallography Open Database"}, "ground_state": {"method": "r²SCAN+rVV10", "program": "dft", "energy_above_hull_meV_per_atom": 235, "band_gap_eV": 3.97, "magnetic_order": "none"}, "notes_on_the_results": {"notes": ["Spin–orbit coupling doesn't change the gap in r²SCAN on this structure, and so is taken not to change HSE06's."]}, "run_times": {"this_property": ["HSE06 single point with band energies (72 atoms, 12 k-points, bands at 4 k-points): 25 s on 32 vCPUs (AMD EPYC).", "r²SCAN single point, 2 runs (72 atoms): 5 s (16 k-points) and 12 s (72 k-points) on 16 vCPUs (AMD EPYC).", "r²SCAN single point with band energies, 2 runs (72 atoms, 16 k-points): 9 s (bands at 37 k-points) and 19 s (bands at 75 k-points) on 16 vCPUs (AMD EPYC).", "r²SCAN+SOC single point with band energies (72 atoms, 16 k-points, with a search for the band edges over many further k-points): 15 s on 16 vCPUs (AMD EPYC).", "Together these used 29 vCPU-minutes.", "Of these, the runs added for a study of the band edges with spin–orbit coupling (methods run: r²SCAN, r²SCAN+SOC) used 16 vCPU-minutes.", "A calculation may also rest on runs that weren't added for it."]}}